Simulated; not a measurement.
{"material": "amorphous Ta₀.₆Ti₀.₄O₂.₃ on Si", "family": "amorphous insulators on silicon, germanium and other cubic channels", "design": {"channel": "Si", "host": "Ta", "guest": "Ti", "share": 0.4, "nitrogen": 0}, "what": "one cell of amorphous Ta₀.₆Ti₀.₄O₂.₃", "formula": "Ta18Ti12O69", "method": "Quenched from the melt with the learned potential PET-MAD, which also gave the vibrations, and relaxed with its cell in r²SCAN (our DFT code). The gap with vibrations is from one snapshot, so its difference from the gap at rest is noisy. A gap is at Γ. It passes over one filled level for every 20 anions, and up to as many empty ones that are spread over fewer than ten atoms. The optical permittivity is from r²SCAN in VASP.", "check_against_measurements": {"summary": "This method failed its check, against internal photoemission from one group on 12 channels and photoemission from seven groups on silicon. Between channels, a change in the insulator's conduction edge over the channel's valence edge was 0.68 eV off (root mean square), where 0.5 was allowed and predicting no change gives 0.70. A change of insulator was 0.69 eV off for electrons, against 0.64, and 0.87 for holes, against 0.92. Without silica, both were about twice as far off as predicting no change. Against internal photoemission, the conduction edges of insulators other than silica lay 0.5 eV too low on silicon, on average, and 0.5 eV too high on germanium. Barriers for holes were 0.7 eV too high on average, and Al₂O₃'s and HfO₂'s on silicon 0.9 to 2.3 eV too high. Nine of the alloy channels weren't compared, SiGe among them. The channel's gap, which the barrier for electrons subtracts, is unchecked, as are the density, the permittivity and the bonds.", "properties": {}}, "caveats": ["By our own rule, a cell is partly crystallised if its cations' strongest Bragg peak is over half a perfect crystal's. Glassy ones have 0.15 to 0.4 of it, and some lie between.", "The hybrid's gaps of these glasses can miss those of real films by about 2 eV either way. Silica's is 9.9 eV against a measured 8.9 (Afanas'ev and Stesmans, 2000)."], "quench_ps": 14.7, "partly_crystallised": false, "density_g_cm3": 5.703, "optical_permittivity_zz": 4.282, "gap_ev": {"r2scan": 3.619, "hse06": 4.776, "dielectric_dependent_pbe0": 5.385, "dielectric_dependent_pbe0_with_vibrations": 5.084}, "cations": {"Ta": {"anions_around": 5.833, "median_bond_angstrom": 1.975}, "Ti": {"anions_around": 5.25, "median_bond_angstrom": 1.905}}, "largest_force_left_ev_angstrom": 0.026, "structure_from_learned_potential": {"lattice_angstrom": [[11.282, 0.0, 0.0], [0.0, 11.282, 0.0], [0.0, 0.0, 11.282]], "sites_fractional": [["Ta", 0.2481, 0.4007, 0.2724], ["O", 0.2993, 0.7114, 0.1887], ["O", 0.0774, 0.3291, 0.836], ["O", 0.4099, 0.9074, 0.0715], ["Ta", 0.2405, 0.1736, 0.4746], ["Ti", 0.6606, 0.1296, 0.9978], ["Ti", 0.8004, 0.8831, 0.6115], ["Ta", 0.2242, 0.727, 0.8056], ["O", 0.9585, 0.9807, 0.9218], ["O", 0.1782, 0.8599, 0.6889], ["O", 0.0867, 0.7775, 0.0751], ["Ti", 0.8973, 0.2239, 0.4813], ["O", 0.0651, 0.7695, 0.8499], ["O", 0.8522, 0.7684, 0.9468], ["O", 0.3214, 0.4485, 0.0635], ["Ti", 0.6996, 0.4135, 0.4322], ["Ti", 0.3826, 0.5972, 0.0679], ["O", 0.2894, 0.6909, 0.9615], ["Ta", 0.0246, 0.4828, 0.7908], ["O", 0.9214, 0.377, 0.4253], ["O", 0.2072, 0.9657, 0.1775], ["O", 0.9012, 0.2136, 0.6697], ["O", 0.0521, 0.1087, 0.1071], ["O", 0.7278, 0.7636, 0.2845], ["O", 0.2224, 0.3422, 0.4233], ["Ta", 0.6224, 0.4959, 0.9164], ["O", 0.3504, 0.5515, 0.3587], ["O", 0.3237, 0.1732, 0.0554], ["Ti", 0.775, 0.5968, 0.687], ["Ta", 0.0725, 0.2279, 0.6989], ["Ta", 0.9181, 0.0241, 0.0753], ["O", 0.0657, 0.1837, 0.5178], ["O", 0.4167, 0.3616, 0.2485], ["O", 0.9073, 0.9079, 0.1921], ["Ta", 0.3204, 0.8756, 0.5855], ["Ta", 0.5726, 0.0863, 0.5303], ["O", 0.5546, 0.3465, 0.987], ["Ta", 0.4202, 0.9594, 0.9164], ["O", 0.4081, 0.1815, 0.5336], ["O", 0.3729, 0.2988, 0.8441], ["Ta", 0.9689, 0.5206, 0.51], ["O", 0.5163, 0.0983, 0.9215], ["O", 0.7205, 0.5137, 0.0477], ["O", 0.4819, 0.5742, 0.9375], ["O", 0.7339, 0.267, 0.5409], ["O", 0.7349, 0.2095, 0.8615], ["Ti", 0.4905, 0.4873, 0.318], ["O", 0.602, 0.1071, 0.3723], ["O", 0.5942, 0.1557, 0.1385], ["O", 0.6341, 0.4198, 0.7595], ["O", 0.5473, 0.4154, 0.4603], ["O", 0.7198, 0.9732, 0.9943], ["Ti", 0.3995, 0.3099, 0.0047], ["O", 0.7319, 0.8828, 0.7635], ["O", 0.7066, 0.3191, 0.2944], ["Ti", 0.0458, 0.9267, 0.7898], ["Ta", 0.2022, 0.6691, 0.351], ["O", 0.1023, 0.0847, 0.7674], ["O", 0.3628, 0.7588, 0.7075], ["O", 0.715, 0.0172, 0.5722], ["O", 0.0432, 0.4046, 0.628], ["O", 0.0746, 0.7662, 0.3182], ["O", 0.5251, 0.8476, 0.8682], ["O", 0.8752, 0.656, 0.1583], ["O", 0.9425, 0.9191, 0.6738], ["O", 0.172, 0.5733, 0.7663], ["Ti", 0.9653, 0.6876, 0.0214], ["O", 0.2424, 0.2453, 0.6525], ["Ta", 0.6975, 0.8232, 0.9121], ["Ta", 0.7475, 0.2951, 0.7238], ["O", 0.9439, 0.6032, 0.6714], ["Ta", 0.3981, 0.1945, 0.7169], ["O", 0.9033, 0.6312, 0.4053], ["Ta", 0.8937, 0.7845, 0.319], ["O", 0.853, 0.4219, 0.7794], ["O", 0.8084, 0.1482, 0.108], ["O", 0.3634, 0.0405, 0.7557], ["Ti", 0.7092, 0.1707, 0.2581], ["O", 0.5673, 0.1902, 0.6818], ["O", 0.995, 0.549, 0.9415], ["Ti", 0.2066, 0.135, 0.1613], ["O", 0.1619, 0.2939, 0.1849], ["O", 0.1213, 0.5863, 0.4765], ["O", 0.8506, 0.1393, 0.3615], ["O", 0.475, 0.951, 0.5516], ["O", 0.8702, 0.8718, 0.4516], ["O", 0.6394, 0.7406, 0.0578], ["O", 0.6936, 0.6371, 0.8308], ["Ta", 0.6969, 0.6381, 0.1747], ["O", 0.2639, 0.1355, 0.3179], ["O", 0.1526, 0.5362, 0.2495], ["Ta", 0.2441, 0.8384, 0.0862], ["O", 0.7465, 0.7244, 0.6049], ["O", 0.511, 0.5858, 0.1737], ["O", 0.2391, 0.0131, 0.5285], ["O", 0.2929, 0.7755, 0.4586], ["O", 0.6651, 0.5372, 0.318], ["O", 0.2508, 0.9022, 0.9141], ["O", 0.7793, 0.4944, 0.5585]]}, "structure_after_r2scan": {"lattice_angstrom": [[11.214, -0.236, 0.019], [-0.236, 11.429, 0.056], [0.019, 0.056, 11.217]], "sites_fractional": [["Ta", 0.2428, 0.403, 0.2685], ["O", 0.301, 0.7138, 0.1905], ["O", 0.0757, 0.3316, 0.8406], ["O", 0.4164, 0.9055, 0.0658], ["Ta", 0.2397, 0.1757, 0.4772], ["Ti", 0.6678, 0.1213, 0.9984], ["Ti", 0.8012, 0.8834, 0.6038], ["Ta", 0.2197, 0.732, 0.8067], ["O", 0.9611, 0.9726, 0.9213], ["O", 0.1748, 0.8619, 0.6874], ["O", 0.089, 0.777, 0.0763], ["Ti", 0.897, 0.223, 0.4832], ["O", 0.0602, 0.7707, 0.849], ["O", 0.85, 0.7635, 0.9476], ["O", 0.3111, 0.4578, 0.0685], ["Ti", 0.7, 0.41, 0.4278], ["Ti", 0.3827, 0.6021, 0.0649], ["O", 0.2897, 0.6949, 0.9619], ["Ta", 0.0206, 0.4816, 0.7962], ["O", 0.9203, 0.3761, 0.4303], ["O", 0.2158, 0.9674, 0.1766], ["O", 0.8969, 0.2182, 0.6721], ["O", 0.0559, 0.1023, 0.1032], ["O", 0.7281, 0.7569, 0.2863], ["O", 0.2195, 0.3404, 0.4199], ["Ta", 0.6181, 0.4958, 0.9161], ["O", 0.3506, 0.5516, 0.3612], ["O", 0.3294, 0.1774, 0.0573], ["Ti", 0.7719, 0.5974, 0.683], ["Ta", 0.0712, 0.2327, 0.7024], ["Ta", 0.918, 0.0164, 0.0743], ["O", 0.0638, 0.185, 0.5225], ["O", 0.4128, 0.366, 0.2458], ["O", 0.9112, 0.9023, 0.1924], ["Ta", 0.3186, 0.8815, 0.5812], ["Ta", 0.5794, 0.0966, 0.5316], ["O", 0.5457, 0.3528, 0.9967], ["Ta", 0.4251, 0.9535, 0.9077], ["O", 0.4096, 0.1862, 0.5357], ["O", 0.3731, 0.3006, 0.8458], ["Ta", 0.9712, 0.5195, 0.5146], ["O", 0.5245, 0.0892, 0.9193], ["O", 0.7197, 0.5172, 0.0454], ["O", 0.4773, 0.5722, 0.933], ["O", 0.7267, 0.2574, 0.5391], ["O", 0.7354, 0.2116, 0.8657], ["Ti", 0.4884, 0.4868, 0.3209], ["O", 0.6024, 0.1115, 0.3709], ["O", 0.5996, 0.1545, 0.1358], ["O", 0.6304, 0.415, 0.7647], ["O", 0.5462, 0.4053, 0.4574], ["O", 0.7286, 0.9675, 0.9932], ["Ti", 0.3895, 0.3207, 0.0085], ["O", 0.7364, 0.8753, 0.7583], ["O", 0.7173, 0.3191, 0.2903], ["Ti", 0.0465, 0.9287, 0.7863], ["Ta", 0.206, 0.6686, 0.3484], ["O", 0.0979, 0.0903, 0.7698], ["O", 0.3602, 0.7717, 0.7084], ["O", 0.7141, 0.0146, 0.5689], ["O", 0.0448, 0.4071, 0.6321], ["O", 0.0785, 0.7616, 0.3174], ["O", 0.5285, 0.8436, 0.8633], ["O", 0.8754, 0.6564, 0.1604], ["O", 0.9432, 0.9255, 0.6678], ["O", 0.1686, 0.5786, 0.7681], ["Ti", 0.9658, 0.6878, 0.02], ["O", 0.2424, 0.2485, 0.6538], ["Ta", 0.6988, 0.8201, 0.9091], ["Ta", 0.7429, 0.2942, 0.7245], ["O", 0.943, 0.6005, 0.6724], ["Ta", 0.3977, 0.1991, 0.7184], ["O", 0.9034, 0.6278, 0.4092], ["Ta", 0.8977, 0.7766, 0.3189], ["O", 0.8511, 0.4202, 0.7837], ["O", 0.8146, 0.1409, 0.1091], ["O", 0.3605, 0.0464, 0.7583], ["Ti", 0.7147, 0.1719, 0.2563], ["O", 0.5702, 0.1932, 0.6876], ["O", 0.9948, 0.5495, 0.9461], ["Ti", 0.2088, 0.1342, 0.1616], ["O", 0.162, 0.2914, 0.1803], ["O", 0.1234, 0.5866, 0.4787], ["O", 0.8524, 0.1391, 0.3617], ["O", 0.4729, 0.9625, 0.5539], ["O", 0.8748, 0.8682, 0.4479], ["O", 0.6359, 0.7389, 0.0564], ["O", 0.6916, 0.6356, 0.8266], ["Ta", 0.6943, 0.6379, 0.1729], ["O", 0.2594, 0.1376, 0.3198], ["O", 0.1482, 0.5347, 0.2522], ["Ta", 0.248, 0.8408, 0.0878], ["O", 0.7485, 0.7213, 0.598], ["O", 0.5095, 0.5867, 0.1757], ["O", 0.2361, 0.0161, 0.5286], ["O", 0.2949, 0.78, 0.4553], ["O", 0.6652, 0.5318, 0.3166], ["O", 0.2499, 0.9016, 0.9145], ["O", 0.7743, 0.4851, 0.563]]}, "run_times": ["r²SCAN and HSE06 on the channel's crystal in our DFT code (8 atoms): 26 s on 16 vCPUs (Intel Xeon).", "melt, quench and vibrations of the glass with PET-MAD, 6 runs (99 atoms): 1,526 to 2,087 s each on 4 vCPUs (AMD EPYC).", "r²SCAN relaxation of the glass in our DFT code, 6 runs (99 atoms): 142 to 1,364 s each on 16 vCPUs (AMD EPYC, Intel Xeon).", "levels of the glass in our DFT code, once with HSE06 and twice with dielectric-dependent PBE0, 6 runs (99 atoms): 264 to 452 s each on 16 vCPUs (AMD EPYC, Intel Xeon).", "melt and quench of the insulator on the channel with PET-MAD, 10 runs (213 atoms): 914 to 1,287 s each on 16 vCPUs (AMD EPYC, Intel Xeon).", "r²SCAN relaxation of the stack in our DFT code, 10 runs (213 atoms): 122 to 420 s each on 16 vCPUs (AMD EPYC, Intel Xeon)."]}